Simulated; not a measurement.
{"material": "amorphous SiO₂/largely crystalline HfO₂ with an oxide layer of 75% Zr and 25% Ga", "family": "dipole layers between amorphous silica and largely crystalline hafnia", "design": {"dopant": "Ga", "codopant": "Zr", "share": 75}, "added_cations_1e14_per_cm2": {"Ga": 1.81, "Zr": 5.44}, "method": "Learned potentials made this structure. NEP89 quenched the two films, and PET-MAD relaxed them, and then, with every mass set to 25 u, melted the middle of the stack at 5000 K, held it at 3200 K for 4.5 ps, cooled it to 1400 K in 9 ps and then to 100 K, and relaxed it. r²SCAN at 500 eV (PAW, Γ point, dipole correction) then relaxed it for up to 12 steps, towards 0.12 eV/Å. Atoms tagged 0 stayed where the potentials put them, and those tagged 2 moved as one body. The undoped stacks' and crystalline oxides' values were calculated beforehand in the DFT code, with the same PAW files. A threshold shift is the vacuum step of a blank, which is the same stack with a layer of HfO₂, less this stack's.", "check_against_measurements": "This method missed its check: for six elements, differences between mean shifts were 0.32 V off, where 0.25 was allowed and predicting no change gives 0.44. That supports a large change's direction, and not its size. The other quantities are unchecked. No measured shift was compared for Ga. No measured shift was compared for Zr.", "limits": "There is no silicon channel, gate metal or fixed charge, and the layer was put at the interface by hand. The potentials have no explicit long-range electrostatics. PET-MAD's energies favour large dipoles more than r²SCAN's do, so it probably exaggerates differences between layers. The slab's free faces can set its gap. The melt's height is fixed by an assumed volume for each oxide, which the added thickness mostly repeats.", "note": "This is one small glass. Its step scatters from glass to glass by 0.6 to 1.2 V, depending on the layer, so only the mean of many is a prediction. A state's shares are as the DFT code divides it among the atoms, and another division would give other shares.", "zero_of_the_shifts": "The blank only adds HfO₂ to HfO₂, which should shift nothing, yet its vacuum step lies 0.26 ± 0.05 V from that of the stack with no layer, for an unknown cause. So the zero of these shifts is unsure by about that much, and those from the blank were mostly more negative than the measured ones. This layer's mean shift is negative from the blank and positive from the stack with no layer, so the calculation doesn't show which way it moves a threshold.", "threshold_shift_of_all_cells_V": {"mean": -0.152, "standard_error": 0.068, "cells": 128, "mean_from_the_stack_with_no_layer": 0.113}, "r2SCAN": {"vacuum_step_hafnia_less_silica_eV": -2.196, "slab_gap_eV": 3.974, "highest_filled_state_shares": {"O": 0.96, "Si": 0.02, "Hf": 0.0, "Zr": 0.02, "Ga": 0.0}, "lowest_empty_state_shares": {"O": 0.4, "Si": 0.0, "Hf": 0.54, "Zr": 0.06, "Ga": 0.0}, "threshold_shift_V": 0.814, "largest_force_left_eV_per_angstrom": 0.114, "dopants": {"Ga": {"effective_coordination_number": 4.23, "oxygen_bond_angstrom": 1.877, "share_of_its_oxygens_on_Si": 0.22, "share_of_its_oxygens_on_Hf": 0.78}, "Zr": {"effective_coordination_number": 5.35, "oxygen_bond_angstrom": 2.071, "share_of_its_oxygens_on_Si": 0.39, "share_of_its_oxygens_on_Hf": 0.65}}, "Si_O_Si_bridges": 38, "oxygens_on_one_Si": 19, "O_O_bonds": 0}, "structure_from_the_learned_potentials": {"cell_angstrom": [10.5, 10.5, 29.0], "elements": "O O O O O O O O Si O Si O O O Si O Si O O Si O Si O O Si Si Si O O O Si O O O Si O Si O O O Si O O O O O O O O Si Si Si Si O Si O O O O Si O O Si O Si O Si O O O Si Si Hf O O Hf Hf O O O O Hf O O O O O Hf O Hf O O O O Hf O O Hf O Hf O Hf O O O O O O Hf O O O O Hf Hf Hf O Hf O O Hf O O O Hf O Hf O O O Hf Hf O O Hf O Hf O O O Hf O Hf O O O Zr O O O O Ga Ga Zr O Zr O O O Zr Zr O O O O O Zr", "tags": "00101010110110110010100000011110010101010110100010100010111100111010101121212222121221211112112121121212221122221211212211212212212211211112121111111111111111111111111", "positions_angstrom": [[5.346, 7.885, 5.445], [6.791, 5.822, 5.846], [6.461, 7.778, 9.682], [0.037, 2.566, 6.661], [5.442, 8.994, 11.789], [3.437, 4.273, 8.08], [0.866, 3.065, 15.876], [1.665, 0.792, 5.693], [2.352, 2.651, 16.502], [6.422, 3.638, 11.836], [1.586, 2.216, 6.455], [6.75, 1.754, 10.07], [1.764, 9.511, 10.566], [2.336, 8.826, 7.192], [7.849, 0.675, 9.498], [9.778, 4.83, 9.846], [7.77, 0.373, 6.294], [4.191, 5.452, 5.822], [6.523, 5.777, 18.294], [1.474, 7.513, 7.668], [2.307, 1.31, 11.617], [8.383, 5.905, 6.115], [7.542, 0.557, 7.89], [5.347, 9.317, 7.642], [9.937, 8.491, 5.905], [5.214, 8.133, 8.756], [2.143, 9.734, 5.831], [7.106, 4.969, 9.642], [7.704, 1.454, 12.546], [3.914, 8.525, 9.542], [1.863, 10.29, 11.983], [5.153, 6.782, 7.841], [8.458, 3.424, 7.981], [4.734, 5.523, 10.868], [2.932, 2.97, 8.895], [0.375, 10.272, 12.59], [5.375, 6.476, 6.244], [7.897, 6.39, 14.452], [8.534, 5.994, 7.741], [2.963, 7.46, 11.658], [9.028, 3.075, 6.483], [6.362, 4.208, 16.268], [1.537, 9.067, 15.301], [8.937, 9.77, 5.995], [6.451, 8.607, 14.16], [9.098, 7.178, 5.369], [3.725, 9.862, 5.39], [1.899, 6.135, 6.888], [9.306, 1.115, 10.027], [8.52, 4.809, 8.851], [6.787, 8.593, 11.033], [2.922, 4.879, 6.649], [5.168, 9.394, 6.013], [10.449, 7.977, 7.36], [7.784, 7.777, 13.61], [0.84, 8.941, 5.126], [7.613, 9.843, 10.437], [1.604, 3.498, 9.73], [7.581, 7.538, 12.004], [0.521, 4.196, 10.734], [6.382, 10.398, 5.58], [2.355, 1.893, 7.842], [2.548, 8.147, 10.269], [4.005, 2.503, 9.996], [6.489, 1.978, 11.66], [8.192, 1.866, 5.786], [3.661, 2.176, 11.593], [2.261, 3.598, 5.858], [1.687, 7.235, 9.243], [8.988, 4.465, 5.631], [10.062, 2.093, 15.596], [6.053, 4.724, 10.761], [3.92, 2.472, 23.448], [1.571, 0.779, 20.198], [2.631, 4.225, 23.818], [10.281, 9.679, 14.968], [1.254, 4.224, 22.349], [0.132, 9.475, 22.052], [7.912, 5.968, 21.858], [7.906, 9.469, 21.857], [8.76, 3.031, 15.773], [3.916, 9.472, 23.449], [9.769, 2.518, 18.347], [5.385, 5.973, 22.051], [5.07, 7.722, 23.87], [4.019, 7.845, 19.931], [2.658, 9.473, 21.866], [7.582, 5.872, 16.331], [4.091, 0.645, 19.897], [7.925, 5.803, 19.77], [3.449, 3.506, 12.443], [7.876, 7.721, 23.81], [6.776, 0.722, 20.222], [4.229, 9.231, 15.266], [1.253, 7.725, 22.35], [1.492, 7.829, 20.118], [2.625, 0.723, 23.82], [5.665, 0.752, 18.532], [6.73, 7.673, 20.188], [3.922, 5.972, 23.446], [9.348, 4.354, 19.956], [6.505, 4.224, 22.344], [4.562, 2.451, 18.262], [10.317, 7.725, 23.874], [5.072, 4.223, 23.871], [2.628, 7.725, 23.822], [1.908, 9.821, 17.98], [1.502, 4.217, 20.15], [9.165, 9.472, 23.441], [2.662, 5.976, 21.865], [0.134, 2.475, 22.052], [5.381, 9.475, 22.054], [3.937, 4.397, 19.64], [9.167, 2.474, 23.442], [8.226, 2.522, 19.808], [0.284, 0.753, 18.587], [5.068, 0.724, 23.873], [3.111, 2.507, 19.786], [7.875, 0.725, 23.806], [10.315, 0.724, 23.87], [6.028, 9.401, 15.971], [9.296, 0.762, 20.054], [7.878, 4.226, 23.819], [9.628, 8.204, 16.325], [6.498, 0.724, 22.341], [7.909, 2.482, 21.858], [2.85, 9.5, 19.745], [0.137, 5.976, 22.057], [10.319, 4.222, 23.872], [1.29, 6.041, 18.167], [1.252, 0.724, 22.348], [9.166, 5.972, 23.444], [6.263, 0.883, 16.187], [9.939, 9.474, 18.591], [6.501, 7.724, 22.34], [9.141, 7.459, 19.59], [2.75, 6.156, 19.655], [10.234, 0.715, 16.524], [6.983, 9.513, 18.189], [2.66, 2.47, 21.867], [10.39, 7.59, 18.006], [5.382, 2.475, 22.053], [4.801, 4.436, 17.717], [7.141, 2.218, 18.172], [9.964, 1.284, 14.217], [9.168, 5.694, 17.654], [9.646, 1.344, 12.028], [4.015, 6.313, 17.962], [4.587, 9.518, 17.766], [1.829, 2.512, 18.13], [2.935, 9.764, 13.021], [2.801, 9.931, 16.277], [7.14, 2.489, 16.341], [4.282, 8.378, 13.293], [9.01, 8.773, 13.772], [5.516, 7.687, 18.535], [3.318, 3.934, 16.456], [1.27, 5.305, 11.627], [10.362, 3.117, 11.75], [0.257, 4.254, 18.532], [8.274, 9.444, 19.767], [6.838, 4.107, 20.28], [3.958, 6.452, 13.778], [5.025, 1.435, 12.096], [6.432, 7.5, 16.576], [2.892, 1.248, 16.009], [3.16, 5.474, 12.28]]}, "structure_after_r2SCAN": {"cell_angstrom": [10.5, 10.5, 29.0], "elements": "O O O O O O O O Si O Si O O O Si O Si O O Si O Si O O Si Si Si O O O Si O O O Si O Si O O O Si O O O O O O O O Si Si Si Si O Si O O O O Si O O Si O Si O Si O O O Si Si Hf O O Hf Hf O O O O Hf O O O O O Hf O Hf O O O O Hf O O Hf O Hf O Hf O O O O O O Hf O O O O Hf Hf Hf O Hf O O Hf O O O Hf O Hf O O O Hf Hf O O Hf O Hf O O O Hf O Hf O O O Zr O O O O Ga Ga Zr O Zr O O O Zr Zr O O O O O Zr", "tags": "00101010110110110010100000011110010101010110100010100010111100111010101121212222121221211112112121121212221122221211212211212212212211211112121111111111111111111111111", "positions_angstrom": [[5.346, 7.885, 5.445], [6.791, 5.822, 5.846], [6.416, 7.78, 9.748], [0.037, 2.566, 6.661], [5.446, 9.134, 11.801], [3.437, 4.273, 8.08], [0.636, 3.249, 15.928], [1.665, 0.792, 5.693], [2.085, 2.909, 16.657], [6.361, 3.586, 11.78], [1.586, 2.216, 6.455], [6.582, 1.604, 10.092], [1.74, 9.578, 10.521], [2.336, 8.826, 7.192], [7.798, 0.669, 9.505], [9.789, 4.871, 9.827], [7.77, 0.373, 6.294], [4.191, 5.452, 5.822], [6.204, 6.099, 18.448], [1.474, 7.513, 7.668], [2.244, 1.407, 11.611], [8.383, 5.905, 6.115], [7.542, 0.557, 7.89], [5.347, 9.317, 7.642], [9.937, 8.491, 5.905], [5.214, 8.133, 8.756], [2.143, 9.734, 5.831], [7.116, 4.952, 9.664], [7.594, 1.428, 12.572], [3.906, 8.553, 9.521], [1.756, 10.39, 11.923], [5.153, 6.782, 7.841], [8.458, 3.424, 7.981], [4.752, 5.578, 10.904], [2.932, 2.97, 8.895], [0.25, 10.429, 12.467], [5.375, 6.476, 6.244], [7.743, 6.617, 14.645], [8.534, 5.994, 7.741], [2.957, 7.554, 11.654], [9.028, 3.075, 6.483], [6.115, 4.484, 16.446], [1.434, 9.34, 15.471], [8.937, 9.77, 5.995], [6.46, 8.892, 14.254], [9.098, 7.178, 5.369], [3.725, 9.862, 5.39], [1.899, 6.135, 6.888], [9.187, 1.281, 10.055], [8.52, 4.809, 8.851], [6.779, 8.642, 11.063], [2.922, 4.879, 6.649], [5.168, 9.394, 6.013], [10.449, 7.977, 7.36], [7.738, 7.965, 13.723], [0.84, 8.941, 5.126], [7.701, 9.798, 10.411], [1.589, 3.504, 9.714], [7.526, 7.648, 12.134], [0.536, 4.248, 10.716], [6.382, 10.398, 5.58], [2.355, 1.893, 7.842], [2.534, 8.212, 10.249], [3.99, 2.566, 10.037], [6.376, 1.918, 11.673], [8.192, 1.866, 5.786], [3.596, 2.262, 11.63], [2.261, 3.598, 5.858], [1.679, 7.265, 9.25], [8.988, 4.465, 5.631], [9.837, 2.277, 15.643], [6.019, 4.711, 10.74], [3.563, 2.781, 23.612], [1.218, 1.097, 20.361], [2.274, 4.534, 23.982], [10.153, 9.853, 15.152], [0.898, 4.532, 22.512], [-0.225, 9.783, 22.216], [7.555, 6.276, 22.022], [7.55, 9.778, 22.021], [8.515, 3.19, 15.807], [3.56, 9.781, 23.613], [9.434, 2.828, 18.496], [5.028, 6.282, 22.214], [4.714, 8.031, 24.033], [3.672, 8.188, 20.018], [2.302, 9.781, 22.03], [7.306, 6.157, 16.493], [3.745, 0.906, 19.976], [7.582, 6.119, 19.942], [3.416, 3.609, 12.467], [7.52, 8.03, 23.974], [6.416, 1.03, 20.359], [4.115, 9.523, 15.21], [0.897, 8.034, 22.514], [1.12, 8.125, 20.277], [2.269, 1.031, 23.984], [5.34, 1.049, 18.626], [6.36, 7.979, 20.342], [3.565, 6.281, 23.61], [8.996, 4.66, 20.139], [6.149, 4.532, 22.507], [4.256, 2.771, 18.47], [9.96, 8.034, 24.037], [4.716, 4.531, 24.035], [2.272, 8.034, 23.986], [1.557, 10.088, 18.156], [1.154, 4.486, 20.328], [8.808, 9.781, 23.605], [2.305, 6.285, 22.029], [-0.222, 2.783, 22.216], [5.024, 9.783, 22.217], [3.586, 4.704, 19.798], [8.81, 2.782, 23.606], [7.884, 2.825, 19.964], [-0.063, 1.045, 18.728], [4.711, 1.032, 24.037], [2.769, 2.798, 19.939], [7.518, 1.034, 23.97], [9.958, 1.032, 24.034], [5.854, 9.68, 15.997], [8.95, 1.084, 20.22], [7.521, 4.534, 23.983], [9.458, 8.516, 16.547], [6.141, 1.033, 22.505], [7.552, 2.79, 22.022], [2.461, 9.812, 19.919], [-0.219, 6.284, 22.221], [9.963, 4.53, 24.036], [0.992, 6.319, 18.367], [0.895, 1.032, 22.512], [8.81, 6.28, 23.608], [6.012, 1.164, 16.338], [9.563, 9.786, 18.782], [6.144, 8.033, 22.504], [8.797, 7.768, 19.789], [2.451, 6.456, 19.803], [9.956, 0.963, 16.66], [6.616, 9.79, 18.351], [2.303, 2.779, 22.03], [10.126, 7.911, 18.267], [5.026, 2.783, 22.216], [4.517, 4.721, 17.886], [6.823, 2.519, 18.311], [9.85, 1.405, 14.291], [8.874, 6.003, 17.84], [9.548, 1.474, 12.043], [3.71, 6.596, 18.112], [4.257, 9.821, 17.723], [1.511, 2.808, 18.269], [2.753, 9.812, 13.008], [2.711, 10.174, 16.444], [6.897, 2.765, 16.469], [4.221, 8.562, 13.28], [9.058, 8.835, 13.884], [5.193, 7.995, 18.632], [3.038, 4.207, 16.631], [1.305, 5.37, 11.582], [10.352, 3.219, 11.772], [-0.092, 4.558, 18.718], [7.906, 9.762, 19.938], [6.479, 4.42, 20.434], [3.987, 6.634, 13.775], [4.909, 1.467, 12.182], [6.158, 7.787, 16.696], [2.7, 1.507, 16.246], [3.167, 5.589, 12.299]]}, "run_times": ["melt and quench of 2 cells with the learned potential PET-MAD, 64 runs (167 atoms): 3,161 to 8,061 s each on 4 vCPUs (AMD EPYC).", "r²SCAN relaxation, 128 runs (167 atoms): 102 to 1,540 s each on 16 vCPUs (AMD EPYC, Intel Xeon).", "HSE06 single point, 4 runs (167 atoms): 429 to 644 s each on 16 vCPUs (AMD EPYC)."]}